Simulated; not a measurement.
{"formula": "VFe6Si5", "space_group": "Immm", "property": "electric field gradients and quadrupole couplings", "method": {"name": "r²SCAN", "program": "dft", "known_error": "In our tests on 74 crystals, none a known magnet or with a U, 83 quadrupole couplings lay typically 10% from the measured ones, but small ones can be far off, and in four salts with nearly degenerate d orbitals Fe's Mössbauer splittings were mostly 1.6 to 3 times too large."}, "notes": ["The gradients are for atoms at rest. Vzz is the tensor's principal value of largest size. A coupling is the size of eQVzz/h, for the isotope's tabulated quadrupole moment Q (Stone, IAEA, INDC(NDS)-0833, 2021). A site's number counts its element's sites in the structure's order.", "The gradients are those of the magnetic state, whose order, uneven filling of the orbitals or slight distortion can give a site a gradient or an asymmetry that the structure's symmetry forbids. Where it makes a site's atoms differ, the largest is given. An NQR line leaves out the hyperfine field of that order, which would split it.", "The remaining notes are on the crystal's structure and ground state.", "r²SCAN puts the magnetic metals Cr, Fe and Co too low in energy beside many of their compounds, so one that has been made can seem unstable, most of all where that element is among its competing phases.", "r²SCAN can give a metal moments that are too large, or that the real one lacks, and can choose the wrong order."], "caution": "Some of these results are doubtful; see the notes after them.", "values": {"sites": {"V": {"Vzz_1e21_V_per_m2": -0.47, "asymmetry": 0.47, "Vzz_axis": "at 86° to its shortest bond (to Fe)", "isotope": "51V", "quadrupole_coupling_size_MHz": 0.592, "highest_NQR_line_MHz": 0.124}, "Fe1": {"Vzz_1e21_V_per_m2": 1.04, "asymmetry": 0.89}, "Fe2": {"Vzz_1e21_V_per_m2": 0.84, "asymmetry": 0.58}, "Si1": {"Vzz_1e21_V_per_m2": -2.55, "asymmetry": 0.4}, "Si2": {"Vzz_1e21_V_per_m2": -0.4, "asymmetry": 0.28}, "Si3": {"Vzz_1e21_V_per_m2": 1.45, "asymmetry": 0.1}}}, "structure": {"cell": {"a": 3.913, "b": 5.444, "c": 11.78}, "sites": [["V", "2a", 0, 0, 0], ["Fe", "4h", 0, 0.245, 0.5], ["Fe", "8l", 0, 0.2528, 0.1685], ["Si", "2d", 0.5, 0, 0.5], ["Si", "4i", 0, 0, 0.3319], ["Si", "4j", 0.5, 0, 0.1647]], "relaxed_in": "r²SCAN", "starting_structure": "a guess, made by putting other elements into another crystal's structure, and relaxing or resizing it with learned potentials"}, "ground_state": {"method": "r²SCAN", "program": "dft", "energy_above_hull_meV_per_atom": 7, "magnetic_order": "antiferromagnetic"}, "notes_on_the_results": {"notes": ["By Löwdin's projections, V's d orbitals hold 3.98 electrons, and dxy + dx²−y² − (dxz + dyz)/2 − dz² is −0.02, with z along the axis of Vzz. These counts move charge from anions to cations, so they compare only between sites with like neighbours, and to about 0.03 electron. A positive imbalance makes Vzz more positive, but uneven p orbitals, which aren't counted, often outweigh it.", "At Fe1, Fe2, Si1, Si2 and Si3, a coarser mesh of k-points may change the gradient by up to a quarter, or by 0.04 × 10²¹ V/m² where it is small.", "Where the asymmetry is near 1, Vzz's sign and axis say little.", "The remaining notes are on the crystal's structure and ground state.", "In its magnetic order, a distortion strains the crystal by up to 1.6%, which is averaged out in the structure that is given."]}, "run_times": {"this_property": ["r²SCAN single point with electric field gradients, 2 runs (24 atoms, spin-polarised): 73 s (392 k-points) and 2.1 min (784 k-points) on 16 vCPUs (AMD EPYC).", "r²SCAN single point (24 atoms, 480 k-points, spin-polarised): 96 s on 16 vCPUs (AMD EPYC).", "Together these used 79 vCPU-minutes."]}}